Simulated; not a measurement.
{"formula": "C7H13ClN2O", "space_group": "P-1", "property": "band gap under pressure", "method": {"name": "r²SCAN+rVV10, from cells of slightly less and more volume with the shape and atoms relaxed, at 0 K", "program": "dft", "known_error": "In our tests of r²SCAN on nine mostly stiff crystals without moments, the gap's dE/d ln V was on average 1.0 eV from the measured one and its dE/dP 7 meV per GPa, though a soft crystal's error per GPa can be many times that."}, "notes": ["Its molecules, chains or layers are only weakly bound to one another, so the modulus, and any slope per GPa, is rough.", "The remaining notes are on the crystal's structure and ground state.", "In a crystal of molecules, the gap in r²SCAN+rVV10 was typically 35 to 45% narrower than by G₀W₀ in our tests."], "caution": "Some of these results are doubtful; see the notes after them.", "structure": {"cell": {"a": 6.61, "b": 6.881, "c": 9.798, "alpha": 89.18, "beta": 87.59, "gamma": 73.1}, "sites": [["C", "2i", 0.0409, 0.142, 0.3334], ["C", "2i", 0.1126, 0.2414, 0.0942], ["C", "2i", 0.0871, 0.748, 0.9354], ["C", "2i", 0.1518, 0.7171, 0.0748], ["C", "2i", 0.1928, 0.2065, 0.2349], ["C", "2i", 0.2478, 0.767, 0.8274], ["C", "2i", 0.3322, 0.7513, 0.5793], ["H", "2i", 0.0436, -0.0156, 0.3177], ["H", "2i", 0.0746, 0.1641, 0.4391], ["H", "2i", 0.0364, 0.6978, 0.1529], ["H", "2i", 0.1795, 0.5764, 0.6864], ["H", "2i", 0.2217, 0.2611, 0.0126], ["H", "2i", 0.2225, 0.3455, 0.2719], ["H", "2i", 0.2768, 0.7141, 0.4827], ["H", "2i", 0.2703, 0.9186, 0.8254], ["H", "2i", 0.3454, 0.0886, 0.2338], ["H", "2i", 0.3407, 0.9069, 0.5784], ["H", "2i", 0.4002, 0.6554, 0.8438], ["H", "2i", 0.4861, 0.6456, 0.5992], ["H", "2i", 0.4998, 0.7034, 0.2652], ["O", "2i", 0.3614, 0.6829, 0.247], ["N", "2i", 0.1797, 0.729, 0.6897], ["N", "2i", 0.3383, 0.7161, 0.1069], ["Cl", "2i", 0.2289, 0.2781, 0.6539]], "relaxed_in": "r²SCAN+rVV10", "starting_structure": "a measured one from the Crystallography Open Database"}, "values": {"gap_slope_with_pressure_meV_per_GPa": -129, "gap_slope_with_log_volume_eV": 1.6, "least_direct_gap_slope_with_log_volume_eV": 0.69, "hydrostatic_bulk_modulus_GPa": 12.4}, "ground_state": {"method": "r²SCAN+rVV10", "program": "dft", "energy_above_hull_meV_per_atom": 234, "band_gap_eV": 3.25, "magnetic_order": "none"}, "notes_on_the_results": {"notes": ["With 2% less and more volume (steps of 0.02 in ln V), and the shape and atoms relaxed, the pressure changes by +0.27 and −0.23 GPa, which is a bulk modulus of 12.4 GPa. Each 1% of volume changes a by 0.57%, b by 0.26% and c by 0.10%, and the angles too.", "The r²SCAN+rVV10 gap changes by −32 meV when squeezed and by +32 meV when stretched, so dE/d ln V is 1.60 eV and dE/dP is −128.8 meV per GPa.", "The least direct gap changes by −13 meV when squeezed and by +14 meV when stretched, so its dE/d ln V is 0.69 eV and its dE/dP is −55.8 meV per GPa.", "A slope of under 1 eV in the volume is within the method's error, so even its sign is unsure.", "The remaining notes are on the crystal's structure and ground state.", "Its volume ends 7% smaller than in the measured structure from which it began. The calculation leaves out thermal and zero-point expansion."]}, "run_times": {"this_property": ["r²SCAN+rVV10 relaxation in a fixed cell, 11 runs (48 atoms, 100 k-points): from 23 s (1 step) to 2.7 min (10 steps) on 16 vCPUs, summing to 12 min.", "r²SCAN+rVV10 single point with band energies, 3 runs (48 atoms, 24 k-points, bands at 47 k-points): 7 to 19 s each on 16 vCPUs, summing to 41 s.", "Together these used 3.3 vCPU-hours."]}}